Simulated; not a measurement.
{"formula": "Te", "space_group": "P3_121", "property": "phonon spectrum", "method": {"name": "harmonic phonons by finite displacements in r²SCAN+rVV10", "program": "The DFT code for the forces and phonopy 4.13 for the interpolation, with our own scripts for the force constants and sums", "known_error": "In our tests of r²SCAN on insulators without moments, the highest optical frequency at Γ, without any longitudinal shift, was typically 1.3% from the measured one (91 crystals) and the entropy at 298 K 1.2% (62), with nine in ten within about 6 and 4%, but one soft polar mode was 30% too low."}, "notes": ["The force constants are from frozen waves at 4 distinct wavevectors, on a superlattice that is at least 8 Å across.", "The sums over the modes are given whether or not the crystal survives to each temperature, and leave out anharmonicity and thermal expansion.", "An element's Born charges are left out, though with three or more atoms in the cell they can raise longitudinal modes near Γ.", "An instability between the calculated wavevectors could be missed, as could a weak one to a uniform strain.", "The Debye temperature is that of a Debye spectrum with the same mean frequency, and can lie far from the usual one, which rests on the sound waves.", "The dispersion's lines are in the reciprocal axes of the conventional cell, and run from Γ up to the wave that doubles the primitive cell. A point with * is interpolated, which is least sure for the lowest branches, and can make a real mode imaginary. On a superlattice under 10 Å across, a low mode with * can be off by half or more, as one was in our test of HfVGe.", "The values leave out spin–orbit coupling.", "The remaining notes are on the crystal's structure and ground state.", "The ground state's two gaps alone don't show whether spin–orbit coupling has inverted the bands.", "With spin–orbit coupling a gap in r²SCAN+rVV10 is usually too narrow, unless the bands are inverted, so it needn't be nearer the real one than the gap without."], "caution": "Some of these results are doubtful; see the notes after them.", "values": {"has_imaginary_modes": false, "highest_frequency_cm-1": 149, "optical_frequencies_at_gamma_cm-1": [89, 89, 89, 118, 137, 137], "frequencies_at_zone_boundary_cm-1": {"A": [33, 52, 52, 77, 88, 88, 140, 140, 147], "M": [43, 48, 54, 73, 89, 92, 129, 138, 147], "L": [44, 48, 57, 74, 83, 86, 125, 126, 148]}, "dispersion_cm-1": {"(ζ, 0, 0)": {"ζ = 0": [0, 0, 0, 89, 89, 89, 118, 137, 137], "ζ = 1/8*": [16, 18, 21, 85, 88, 91, 123, 136, 137], "ζ = 1/4*": [29, 33, 38, 79, 87, 93, 133, 134, 138], "ζ = 3/8*": [39, 44, 50, 74, 88, 93, 130, 137, 144], "ζ = 1/2": [43, 48, 54, 73, 89, 92, 129, 138, 147]}, "(ζ, ζ, 0)": {"ζ = 0": [0, 0, 0, 89, 89, 89, 118, 137, 137], "ζ = 1/6*": [33, 38, 42, 78, 87, 94, 133, 135, 139], "ζ = 1/4*": [43, 48, 51, 75, 89, 93, 132, 135, 147], "ζ = 1/3*": [45, 51, 51, 78, 91, 91, 133, 133, 149], "ζ = 1/2": [43, 48, 54, 73, 89, 92, 129, 138, 147]}, "(0, 0, ζ)": {"ζ = 0": [0, 0, 0, 89, 89, 89, 118, 137, 137], "ζ = 1/8*": [16, 16, 22, 82, 86, 95, 122, 137, 140], "ζ = 1/4*": [26, 32, 41, 78, 83, 97, 130, 139, 144], "ζ = 3/8*": [32, 44, 52, 77, 83, 94, 137, 141, 146], "ζ = 1/2": [33, 52, 52, 77, 88, 88, 140, 140, 147]}}, "density_of_states": {"bin_width_cm-1": 10, "percent_of_modes": [0, 0, 1, 5, 18, 9, 0, 12, 13, 8, 0, 0, 7, 16, 10]}, "mean_frequency_cm-1": 88, "debye_temperature_of_the_mean_frequency_K": 169, "widest_gap_cm-1": 21, "branch_groups": [{"branches": 3, "range_cm-1": [0, 59]}, {"branches": 3, "range_cm-1": [67, 97]}, {"branches": 3, "range_cm-1": [118, 149]}], "zero_point_energy_meV_per_atom": 16.4, "vibrational_free_energy_meV_per_atom": {"50 K": 14, "100 K": 5, "200 K": -28, "298 K": -73, "600 K": -257, "1000 K": -561}, "vibrational_entropy_J_per_K_mol_atoms": {"50 K": 10.6, "100 K": 23.5, "200 K": 39.4, "298 K": 49.1, "600 K": 66.4, "1000 K": 79.1}, "isochoric_heat_capacity_J_per_K_mol_atoms": {"50 K": 15.1, "100 K": 21.5, "200 K": 24.0, "298 K": 24.5, "600 K": 24.8, "1000 K": 24.9}, "isochoric_specific_heat_at_298_K_J_per_g_K": 0.192, "mean_on_site_force_constant_N_per_m": {"Te": 69}, "rms_displacement_along_one_axis_at_298_K_Å": {"Te": 0.123}, "rms_displacement_along_one_axis_at_0_K_Å": {"Te": 0.043}, "rms_displacement_by_axis_at_298_K_Å": {"Te": {"c": 0.112, "perpendicular to c": 0.128}}}, "measured": ["The measured heat capacity is 25.73 J/(K·mol of atoms), at 298 K (quoted by KnowledgeDoor's Elements Handbook).", "The measured standard entropy is 49.7 J/(K·mol of atoms), at 298 K (quoted by the CRC Handbook of Chemistry and Physics, 2000).", "The measured highest Raman-active phonon that isn't an LO mode is 141 cm⁻¹, at room temperature, by Raman scattering (quoted by Churchill et al., Nanoscale Research Letters, 2017).", "A measured heat capacity is at constant pressure, and so tends to lie above one at constant volume. It also includes any share of the spins and of the conduction electrons.", "A measured entropy includes any share of the spins and of the conduction electrons, and what expansion adds, which a value at a fixed volume leaves out.", "A measured frequency includes anharmonicity, which a harmonic one leaves out, and a mode that the measurement doesn't see can lie higher.", "Measured: Debye temperature 153 K (low temperature limit).", "Measured: Debye temperature 153 K (low-temperature value).", "Measured: heat capacity 25.8 J/(mol K).", "Measured: heat capacity 25.1 J/(mol K) (293 K).", "Measured: heat capacity 25.07 J/(mol K) (300 K).", "Measured: highest zone-centre phonon 144 cm⁻¹ (crystalline tellurium (helical chains), Raman spectroscopy).", "Measured: highest zone-centre phonon 142 cm⁻¹ (Raman).", "Measured: highest zone-centre phonon 141 cm⁻¹ (Raman at room temperature).", "Measured: standard entropy 50 J/(mol K), or 50 J/(K·mol of atoms) (trigonal).", "Measured: standard entropy 49.7 J/(mol K) (trigonal, 298 K)."], "structure": {"cell": {"a": 4.466, "c": 5.949}, "sites": [["Te", "3a", 0.2649, 0, "1/3"]], "relaxed_in": "r²SCAN+rVV10", "starting_structure": "a measured one from the Crystallography Open Database"}, "ground_state": {"method": "r²SCAN+rVV10", "program": "dft", "energy_above_hull_meV_per_atom": 0, "magnetic_order": "none"}, "notes_on_the_results": {"notes": ["The zone's boundary is listed only where a wave doubles the cell. The softest mode there moves the atoms mostly perpendicular to c.", "The displacements are rough, since they rest on long waves that slide layers, chains or molecules past one another.", "The remaining notes are on the crystal's structure and ground state.", "Learned potentials relaxed some other structures of this formula and put them higher, and DFT didn't calculate them, so one may still be lower.", "In r²SCAN+rVV10, a gap as narrow as this crystal's is often half the real one, or less."]}, "run_times": {"this_property": ["r²SCAN+rVV10 single point (3 atoms, 800 k-points): 32 s on 4 vCPUs (AMD EPYC).", "r²SCAN+rVV10 single point, 18 runs: from 17 s (3 atoms, 800 k-points) to 64 s (6 atoms, 400 k-points) on 16 vCPUs, summing to 10 min.", "phonopy, phonon spectrum and thermal properties from given force constants (3 atoms): 1 s on 4 vCPUs (AMD EPYC).", "phonopy, phonon density of states from given force constants (3 atoms): 1 s on 4 vCPUs (AMD EPYC).", "phonopy, phonon dispersion from given force constants (3 atoms): 2 s on 4 vCPUs (AMD EPYC).", "Together these used 2.7 vCPU-hours."]}}